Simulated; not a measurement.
{"material": "amorphous SiO₂/largely crystalline HfO₂ with an oxide layer of 75% Sn and 25% Tc", "family": "dipole layers between amorphous silica and largely crystalline hafnia", "design": {"dopant": "Tc", "codopant": "Sn", "share": 75}, "added_cations_1e14_per_cm2": {"Sn": 5.44, "Tc": 1.81}, "method": "Learned potentials made this structure. NEP89 quenched the two films, and PET-MAD relaxed them, and then, with every mass set to 25 u, melted the middle of the stack at 5000 K, held it at 3200 K for 4.5 ps, cooled it to 1400 K in 9 ps and then to 100 K, and relaxed it. r²SCAN at 500 eV (PAW, Γ point, dipole correction) then relaxed it for up to 12 steps, towards 0.12 eV/Å. Atoms tagged 0 stayed where the potentials put them, and those tagged 2 moved as one body. The undoped stacks' and crystalline oxides' values were calculated beforehand in the DFT code, with the same PAW files. A threshold shift is the vacuum step of a blank, which is the same stack with a layer of HfO₂, less this stack's. In trials with Tc alone, no chain of bonds joined the silica to the hafnia in 8 of 11 cells. The shift of such a cell is that of two separate faces with the oxide between them, and not of a bonded gate stack.", "check_against_measurements": "This method missed its check: for six elements, differences between mean shifts were 0.32 V off, where 0.25 was allowed and predicting no change gives 0.44. That supports a large change's direction, and not its size. The other quantities are unchecked. No measured shift was compared for Sn. No measured shift was compared for Tc.", "limits": "There is no silicon channel, gate metal or fixed charge, and the layer was put at the interface by hand. The potentials have no explicit long-range electrostatics. PET-MAD's energies favour large dipoles more than r²SCAN's do, so it probably exaggerates differences between layers. The slab's free faces can set its gap. The melt's height is fixed by an assumed volume for each oxide, which the added thickness mostly repeats.", "note": "This is one small glass. Its step scatters from glass to glass by 0.6 to 1.2 V, depending on the layer, so only the mean of many is a prediction. A state's shares are as the DFT code divides it among the atoms, and another division would give other shares.", "zero_of_the_shifts": "The blank only adds HfO₂ to HfO₂, which should shift nothing, yet its vacuum step lies 0.26 ± 0.05 V from that of the stack with no layer, for an unknown cause. So the zero of these shifts is unsure by about that much, and those from the blank were mostly more negative than the measured ones.", "threshold_shift_of_all_cells_V": {"mean": 0.016, "standard_error": 0.079, "cells": 110, "mean_from_the_stack_with_no_layer": 0.303}, "r2SCAN": {"vacuum_step_hafnia_less_silica_eV": -0.646, "slab_gap_eV": 0.726, "highest_filled_state_shares": {"O": 0.95, "Si": 0.0, "Hf": 0.05, "Sn": 0.0, "Tc": 0.0}, "lowest_empty_state_shares": {"O": 0.49, "Si": 0.0, "Hf": 0.01, "Sn": 0.01, "Tc": 0.49}, "threshold_shift_V": -1.281, "largest_force_left_eV_per_angstrom": 0.109, "dopants": {"Sn": {"effective_coordination_number": 5.03, "oxygen_bond_angstrom": 2.027, "share_of_its_oxygens_on_Si": 0.46, "share_of_its_oxygens_on_Hf": 0.46}, "Tc": {"effective_coordination_number": 4.22, "oxygen_bond_angstrom": 1.771, "share_of_its_oxygens_on_Si": 0.22, "share_of_its_oxygens_on_Hf": 0.67}}, "Si_O_Si_bridges": 39, "oxygens_on_one_Si": 18, "O_O_bonds": 0}, "structure_from_the_learned_potentials": {"cell_angstrom": [10.5, 10.5, 30.0], "elements": "O O O O Si O O Si Si Si O O Si O O O O Si Si O O O O O Si Si O Si O O O O O Si Si Si O Si Si Si Si O O O O O O Si O O O O O O O O O O Si Si Si O O Si O O Si O O O Si O O O O O Hf O O Hf O O O O Hf O O O O O O O Hf O Hf O Hf O O Hf O O Hf Hf Hf Hf O Hf Hf O O Hf O O Hf O O O O O O Hf Hf O Hf O O O O O Hf Hf Hf O O Hf O Hf O O Hf O O O Sn O Sn O O O Tc Sn O O O O O O Sn O Sn O O O Sn O O O O Tc O", "tags": "101101000001100010010001011001010111111110001101100101011110111010010001211112222122122111112211122211121112211212122121211121121212222212211222111111111111111111111111111", "positions_angstrom": [[2.076, 6.13, 10.43], [8.428, 9.501, 7.317], [1.345, 2.497, 9.454], [8.169, 7.374, 14.396], [6.46, 1.243, 5.84], [10.415, 1.605, 13.766], [7.334, 5.438, 5.557], [0.918, 10.482, 6.355], [5.293, 10.36, 8.085], [8.407, 6.592, 6.016], [3.147, 2.494, 5.924], [8.606, 7.305, 11.593], [7.261, 8.236, 11.137], [2.041, 4.934, 5.894], [6.105, 4.55, 7.807], [6.341, 0.931, 7.433], [5.279, 0.131, 9.693], [0.314, 2.493, 8.167], [7.405, 8.448, 8.012], [1.48, 10.455, 9.891], [0.814, 1.424, 7.077], [8.409, 8.034, 5.185], [5.873, 8.886, 7.624], [4.869, 5.363, 9.883], [0.693, 5.272, 6.761], [5.586, 1.599, 13.549], [5.43, 1.719, 11.941], [3.574, 0.929, 5.969], [9.287, 2.164, 8.56], [5.219, 2.751, 9.601], [3.861, 0.274, 7.444], [2.446, 6.968, 13.391], [2.281, 0.068, 5.457], [0.438, 9.489, 9.118], [1.383, 6.952, 14.597], [8.818, 5.661, 11.371], [5.364, 2.31, 19.405], [0.754, 6.43, 9.57], [8.979, 1.187, 9.828], [6.749, 7.515, 18.164], [0.947, 0.4, 13.18], [7.872, 6.982, 7.508], [10.147, 10.115, 5.406], [5.003, 0.852, 5.17], [7.514, 9.446, 12.142], [0.345, 7.994, 9.696], [0.218, 3.897, 7.426], [5.858, 1.495, 10.405], [0.092, 9.801, 12.368], [9.927, 5.966, 5.99], [1.153, 6.205, 7.989], [5.925, 7.356, 11.331], [7.592, 0.254, 5.18], [0.148, 8.002, 14.422], [3.555, 4.084, 7.934], [7.465, 1.394, 10.283], [4.763, 5.257, 12.38], [7.282, 5.146, 11.03], [1.12, 1.366, 10.625], [6.264, 4.364, 6.176], [5.754, 5.743, 11.187], [9.494, 10.198, 9.422], [9.941, 5.576, 10.179], [4.898, 4.13, 8.848], [10.029, 1.62, 10.988], [6.743, 2.852, 5.726], [3.355, 4.049, 6.308], [9.25, 5.037, 12.781], [0.94, 9.397, 7.559], [4.732, 4.597, 5.62], [8.635, 9.6, 5.708], [7.465, 8.524, 9.594], [4.577, 9.543, 23.014], [2.954, 5.827, 19.088], [7.624, 6.263, 18.775], [2.94, 2.732, 19.097], [9.738, 4.103, 19.503], [7.346, 0.797, 24.774], [2.048, 9.541, 22.808], [0.806, 2.543, 24.396], [7.345, 7.799, 24.785], [2.005, 7.089, 16.072], [7.345, 4.292, 24.78], [4.902, 4.297, 24.822], [4.104, 7.639, 19.173], [4.902, 7.791, 24.825], [4.581, 2.545, 23.009], [8.149, 2.893, 19.163], [9.585, 6.512, 16.53], [8.58, 4.568, 21.124], [4.597, 1.497, 16.754], [8.122, 7.903, 21.191], [6.05, 2.544, 24.403], [9.824, 9.543, 23.017], [4.398, 4.267, 19.659], [6.094, 4.124, 20.874], [7.004, 2.327, 20.592], [4.904, 0.796, 24.825], [7.297, 6.052, 22.825], [6.049, 9.543, 24.406], [0.695, 4.19, 20.925], [3.216, 4.205, 21.211], [0.317, 0.563, 18.115], [0.8, 6.044, 24.399], [1.734, 2.374, 20.647], [2.053, 9.384, 20.705], [2.178, 2.813, 15.175], [3.462, 7.793, 23.294], [6.045, 6.044, 24.406], [0.746, 7.827, 21.04], [8.85, 9.97, 14.784], [8.71, 7.795, 23.307], [3.866, 9.751, 19.314], [7.295, 9.545, 22.821], [7.072, 5.965, 20.72], [4.579, 6.046, 23.006], [10.158, 4.297, 24.827], [0.622, 5.473, 14.568], [2.099, 7.797, 24.772], [6.957, 4.93, 15.4], [9.826, 6.047, 23.013], [1.64, 6.096, 20.703], [0.883, 7.197, 17.688], [2.064, 8.205, 18.872], [3.465, 4.295, 23.291], [3.346, 7.732, 21.159], [3.032, 0.837, 21.217], [2.052, 2.546, 22.808], [0.311, 2.494, 19.004], [2.099, 4.29, 24.765], [8.78, 1.539, 15.067], [3.467, 0.794, 23.291], [8.713, 4.296, 23.306], [10.159, 0.795, 24.825], [9.828, 2.547, 23.013], [0.804, 9.541, 24.398], [0.803, 0.345, 20.081], [8.716, 0.795, 23.303], [2.099, 0.792, 24.762], [1.797, 10.415, 14.432], [3.024, 1.11, 15.502], [2.049, 6.05, 22.812], [10.156, 7.792, 24.829], [7.301, 2.549, 22.819], [3.998, 1.07, 18.591], [7.186, 2.517, 16.481], [9.001, 5.55, 14.795], [5.272, 7.172, 17.606], [2.146, 0.614, 17.359], [1.741, 3.942, 12.391], [5.976, 3.593, 15.976], [9.131, 8.765, 13.156], [10.435, 8.997, 17.408], [7.126, 1.503, 13.952], [7.446, 8.555, 17.17], [9.44, 3.572, 15.042], [5.166, 3.083, 14.446], [1.842, 1.249, 12.074], [2.814, 5.529, 12.121], [6.187, 0.188, 20.562], [0.763, 3.504, 14.03], [5.037, 4.23, 17.243], [5.19, 6.153, 20.105], [8.447, 0.748, 21.249], [9.028, 8.431, 16.074], [4.468, 0.654, 14.136], [8.574, 9.832, 19.26], [6.326, 8.393, 19.544], [0.208, 5.832, 19.01], [7.571, 9.616, 20.588], [9.485, 1.14, 16.819]]}, "structure_after_r2SCAN": {"cell_angstrom": [10.5, 10.5, 30.0], "elements": "O O O O Si O O Si Si Si O O Si O O O O Si Si O O O O O Si Si O Si O O O O O Si Si Si O Si Si Si Si O O O O O O Si O O O O O O O O O O Si Si Si O O Si O O Si O O O Si O O O O O Hf O O Hf O O O O Hf O O O O O O O Hf O Hf O Hf O O Hf O O Hf Hf Hf Hf O Hf Hf O O Hf O O Hf O O O O O O Hf Hf O Hf O O O O O Hf Hf Hf O O Hf O Hf O O Hf O O O Sn O Sn O O O Tc Sn O O O O O O Sn O Sn O O O Sn O O O O Tc O", "tags": "101101000001100010010001011001010111111110001101100101011110111010010001211112222122122111112211122211121112211212122121211121121212222212211222111111111111111111111111111", "positions_angstrom": [[2.126, 6.139, 10.434], [8.428, 9.501, 7.317], [1.347, 2.49, 9.451], [8.362, 7.295, 14.427], [6.46, 1.243, 5.84], [10.603, 1.522, 13.802], [7.334, 5.438, 5.557], [0.918, 10.482, 6.355], [5.293, 10.36, 8.085], [8.407, 6.592, 6.016], [3.147, 2.494, 5.924], [8.7, 7.262, 11.594], [7.363, 8.205, 11.154], [2.041, 4.934, 5.894], [6.105, 4.55, 7.807], [6.341, 0.931, 7.433], [5.285, 0.15, 9.692], [0.314, 2.493, 8.167], [7.405, 8.448, 8.012], [1.508, 10.442, 9.876], [0.814, 1.424, 7.077], [8.409, 8.034, 5.185], [5.873, 8.886, 7.624], [4.91, 5.381, 9.872], [0.693, 5.272, 6.761], [5.792, 1.539, 13.565], [5.545, 1.711, 11.973], [3.574, 0.929, 5.969], [9.287, 2.164, 8.56], [5.221, 2.767, 9.637], [3.861, 0.274, 7.444], [2.629, 6.918, 13.397], [2.281, 0.068, 5.457], [0.458, 9.475, 9.12], [1.569, 6.874, 14.61], [8.884, 5.615, 11.374], [5.615, 2.181, 19.46], [0.794, 6.421, 9.576], [9.004, 1.175, 9.828], [7.023, 7.422, 18.256], [1.116, 0.327, 13.175], [7.872, 6.982, 7.508], [10.147, 10.115, 5.406], [5.003, 0.852, 5.17], [7.652, 9.4, 12.171], [0.377, 7.982, 9.706], [0.218, 3.897, 7.426], [5.886, 1.501, 10.409], [0.231, 9.729, 12.391], [9.927, 5.966, 5.99], [1.153, 6.205, 7.989], [6.029, 7.321, 11.362], [7.592, 0.254, 5.18], [0.337, 7.931, 14.435], [3.555, 4.084, 7.934], [7.488, 1.376, 10.268], [4.849, 5.192, 12.358], [7.352, 5.114, 11.007], [1.149, 1.348, 10.617], [6.264, 4.364, 6.176], [5.829, 5.718, 11.174], [9.518, 10.187, 9.42], [10.008, 5.539, 10.184], [4.898, 4.13, 8.848], [10.06, 1.587, 10.997], [6.743, 2.852, 5.726], [3.355, 4.049, 6.308], [9.308, 4.993, 12.785], [0.94, 9.397, 7.559], [4.732, 4.597, 5.62], [8.635, 9.6, 5.708], [7.492, 8.513, 9.6], [4.815, 9.415, 23.094], [3.215, 5.707, 19.153], [7.888, 6.176, 18.884], [3.186, 2.618, 19.17], [9.99, 3.981, 19.588], [7.584, 0.669, 24.853], [2.286, 9.414, 22.887], [1.044, 2.416, 24.476], [7.584, 7.672, 24.865], [2.189, 6.952, 16.087], [7.584, 4.164, 24.859], [5.141, 4.17, 24.902], [4.358, 7.529, 19.235], [5.141, 7.664, 24.904], [4.82, 2.418, 23.088], [8.388, 2.771, 19.252], [9.803, 6.39, 16.538], [8.816, 4.428, 21.205], [4.803, 1.46, 16.784], [8.364, 7.803, 21.239], [6.289, 2.416, 24.482], [10.063, 9.415, 23.096], [4.632, 4.155, 19.74], [6.316, 3.992, 20.957], [7.237, 2.204, 20.664], [5.142, 0.668, 24.904], [7.535, 5.924, 22.904], [6.288, 9.415, 24.485], [0.929, 4.056, 21.003], [3.447, 4.092, 21.279], [0.533, 0.456, 18.168], [1.039, 5.916, 24.478], [1.978, 2.241, 20.719], [2.295, 9.262, 20.775], [2.414, 2.739, 15.169], [3.701, 7.666, 23.373], [6.284, 5.917, 24.485], [1.0, 7.692, 21.108], [9.028, 9.888, 14.831], [8.948, 7.668, 23.387], [4.085, 9.65, 19.32], [7.534, 9.417, 22.9], [7.312, 5.805, 20.817], [4.818, 5.918, 23.085], [10.396, 4.17, 24.906], [0.804, 5.395, 14.506], [2.337, 7.669, 24.851], [7.195, 4.833, 15.5], [10.064, 5.92, 23.092], [1.89, 5.97, 20.779], [1.116, 7.076, 17.746], [2.307, 8.066, 18.92], [3.704, 4.167, 23.37], [3.605, 7.626, 21.214], [3.259, 0.706, 21.286], [2.291, 2.418, 22.887], [0.557, 2.37, 19.066], [2.338, 4.163, 24.844], [8.972, 1.45, 15.117], [3.706, 0.666, 23.37], [8.952, 4.168, 23.385], [10.397, 0.668, 24.905], [10.067, 2.42, 23.092], [1.043, 9.414, 24.477], [1.05, 0.202, 20.112], [8.954, 0.667, 23.382], [2.337, 0.664, 24.841], [2.023, 10.358, 14.39], [3.223, 1.02, 15.526], [2.288, 5.922, 22.892], [10.395, 7.664, 24.909], [7.54, 2.422, 22.898], [4.238, 0.972, 18.623], [7.378, 2.385, 16.516], [9.205, 5.467, 14.798], [5.55, 7.074, 17.684], [2.349, 0.536, 17.372], [1.881, 3.877, 12.37], [6.196, 3.502, 16.033], [9.265, 8.703, 13.186], [10.682, 8.884, 17.435], [7.341, 1.448, 13.933], [7.727, 8.447, 17.247], [9.652, 3.487, 15.04], [5.394, 3.024, 14.499], [1.925, 1.213, 12.034], [2.907, 5.496, 12.094], [6.43, 0.051, 20.665], [0.977, 3.406, 14.044], [5.271, 4.129, 17.314], [5.458, 6.044, 20.162], [8.71, 0.612, 21.296], [9.274, 8.325, 16.104], [4.697, 0.594, 14.189], [8.829, 9.684, 19.33], [6.582, 8.338, 19.6], [0.466, 5.703, 19.063], [7.841, 9.504, 20.693], [9.717, 1.056, 16.848]]}, "run_times": ["melt and quench of 2 cells with the learned potential PET-MAD, 64 runs (171 atoms): 4,347 to 7,940 s each on 4 vCPUs (AMD EPYC).", "r²SCAN relaxation, 126 runs (171 atoms): 133 to 1,594 s each on 16 vCPUs (AMD EPYC, Intel Xeon).", "HSE06 single point, 4 runs (171 atoms): 742 to 1,314 s each on 16 vCPUs (AMD EPYC)."]}